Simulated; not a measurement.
{"pair": "Mg–Mn", "atomic_numbers": [12, 25], "series": ["Short-range repulsion between Mg and another atom", "Short-range repulsion between Mn and another atom"], "about": "The energy of two neutral atoms as they're pushed together, over that of the separate atoms in the same method. It sets how an ion scatters and slows in plasma etching, sputtering and implantation. Each value is that of the lowest electronic state found with the nuclei at rest. A real collision can be too fast to stay in that state, and can eject electrons, and in a solid the neighbours change the last few eV.", "method": "All-electron calculations in PySCF, spin-unrestricted, with scalar relativity (spin-free X2C), Gaussian nuclei, density fitting and no spin–orbit coupling. The basis is Dyall's uncontracted all-electron triple-zeta one, to which we added even-tempered diffuse functions, and d and f functions in its gaps. It has no counterpoise correction. Of the functionals, r²SCAN is the main one, and only ωB97M-V has a term for dispersion.", "search": "At each distance r²SCAN searched the spins and the numbers of filled σ, π, δ and φ orbitals, in the like double-zeta basis, with real orbitals and the symmetry C2v. It moved one electron at a time, tried the neighbouring distances' configurations and orbitals, and tried opposite spins on the two atoms. The other methods ranked up to twelve of its configurations within 2 eV of its lowest, in that basis. Its own lowest few and each of theirs were then run in the triple-zeta basis, where each method gives its lowest. They all start from r²SCAN's orbitals, so they can miss a state that it puts higher or lacks, as where Hartree–Fock would part the two spins further, or slide into another of the same symmetry. No solution's stability was tested, so one may be a saddle point, and too high. For each free atom, up to eight within 2 eV were run in every method. A d-block atom was also run from every high-spin filling of its s and d orbitals, and of their hybrids. Under about 100 eV, Hartree–Fock then made a like search of its own for the pair, and gives the lower of its two results. MP2 and CCSD(T) weren't run on that search's states.", "correlated_methods": "CCSD(T) is unrestricted MP2 in the triple-zeta basis, plus the difference between CCSD(T) and MP2 in the double-zeta one, without its highest empty orbitals. For the pair it's the lowest over the configurations that are lowest in r²SCAN, ωB97M-V or MP2. A run with an amplitude over 0.6 has broken down, and isn't counted, for the pair or for an atom. CCSD(T) also needs the same Hartree–Fock determinant in both bases. So under 100 eV it isn't given where a jump in the difference between their MP2 correlation energies suggests otherwise, as at about 0.2% of points. MP2 and CCSD(T) correlate the outer 35 of the 37 electrons, and are given only at distances where a gap still lies between those and the rest. In MP2 tests of four heavy pairs that freeze shallow shells, that raised the repulsion by up to 4% at 20 to 110 eV, and by up to 16% at a few eV.", "formulas": "ZBL, Kr–C and Molière aren't calculations of this pair. They're the general screened Coulomb formulas that simulators of sputtering and implantation use, with the last two on Firsov's screening length, as in SDTrimSP's manual (Mutzke et al., report IPP 2019-02).", "numerical_checks": "A sample of 89 pairs was searched again, about twice as widely. Atoms with open d shells are the hardest to search, and there is one such atom in 39 of those pairs, and two in 14. Of the sample's 1845 distances, the second search was over 0.05 eV lower at 5 (at worst by 0.08 eV, for Mg–La at 2.2 Å, or 4% of its energy of 2.11 eV), and the first at 4 (at worst by 0.12 eV, for Br–Zr at 2 Å, or 7.1% of its energy of -1.67 eV). At 24 test geometries of 12 pairs, a much finer grid, exact integrals on the same density, and dropping fewer nearly dependent functions each moved r²SCAN's repulsion by at most 0.004 eV, and at most 0.7%.", "lab_check": "This sort of pair hasn't been checked against measurements, which we have only for pairs of noble gases. Pairs of noble gases missed our check against 26 curves of 14 pairs, which were fitted to the scattering of fast beams between 1954 and 1974, and mostly come from one review (Leonas, Sov. Phys. Usp. 15, 266 (1973)). At the middles of those curves, from 0.4 to 78 eV, r²SCAN's closest approach is off by a mean 5.4% (the mark was 5%, the signed mean is +3.7% and the worst 13%), CCSD(T)'s by 5.4% and the ZBL formula's by 9.7%. In its changes between pairs, of a mean 0.61 Å, r²SCAN is off by 21% (the mark was a third), with the right sign in 219 of the 222 over 0.1 Å.", "doubts": ["Some of these results are doubtful; see the notes after them."], "free_atoms_in_r²SCAN": {"Mg": {"spin": 0, "highest_filled_level_eV": -4.82}, "Mn": {"spin": 5, "highest_filled_level_eV": -4.55}}, "energies_eV": [{"distance_Å": 0.15, "r²SCAN": 10313.7, "LDA": 10300.1, "PBE0": 10312.5, "ωB97M-V": 10316.5, "Hartree–Fock": 10322.3, "MP2": 10315.1, "CCSD(T)": 10315.9, "ZBL": 10203.5, "Kr–C": 10404.6, "Molière": 9976.7}, {"distance_Å": 0.2, "r²SCAN": 5878.0, "LDA": 5866.5, "PBE0": 5876.7, "ωB97M-V": 5880.0, "Hartree–Fock": 5883.4, "MP2": 5877.6, "CCSD(T)": 5878.5, "ZBL": 5892.1, "Kr–C": 6070.3, "Molière": 5856.5}, {"distance_Å": 0.25, "r²SCAN": 3708.5, "LDA": 3697.8, "PBE0": 3707.0, "ωB97M-V": 3710.1, "Hartree–Fock": 3713.1, "MP2": 3707.8, "CCSD(T)": 3708.7, "ZBL": 3693.6, "Kr–C": 3860.9, "Molière": 3775.8}, {"distance_Å": 0.3, "r²SCAN": 2521.5, "LDA": 2511.9, "PBE0": 2520.7, "ωB97M-V": 2523.2, "Hartree–Fock": 2528.7, "MP2": 2522.2, "CCSD(T)": 2523.1, "ZBL": 2446.5, "Kr–C": 2596.7, "Molière": 2595.1}, {"distance_Å": 0.35, "r²SCAN": 1713.3, "LDA": 1705.2, "PBE0": 1712.3, "ωB97M-V": 1714.4, "Hartree–Fock": 1718.6, "MP2": 1713.0, "CCSD(T)": 1714.0, "ZBL": 1687.6, "Kr–C": 1816.4, "Molière": 1867.0}, {"distance_Å": 0.4, "r²SCAN": 1184.8, "LDA": 1178.1, "PBE0": 1184.0, "ωB97M-V": 1185.8, "Hartree–Fock": 1189.3, "MP2": 1184.3, "CCSD(T)": 1185.1, "ZBL": 1201.6, "Kr–C": 1308.5, "Molière": 1388.9}, {"distance_Å": 0.45, "r²SCAN": 842.7, "LDA": 836.8, "PBE0": 842.2, "ωB97M-V": 843.5, "Hartree–Fock": 847.3, "MP2": 842.2, "CCSD(T)": 843.1, "ZBL": 877.8, "Kr–C": 964.8, "Molière": 1059.3}, {"distance_Å": 0.5, "r²SCAN": 617.1, "LDA": 611.6, "PBE0": 616.8, "ωB97M-V": 617.9, "Hartree–Fock": 622.2, "MP2": 616.9, "CCSD(T)": 617.8, "ZBL": 655.0, "Kr–C": 725.1, "Molière": 823.2}, {"distance_Å": 0.6, "r²SCAN": 358.0, "LDA": 352.9, "PBE0": 358.0, "ωB97M-V": 358.8, "Hartree–Fock": 365.1, "MP2": 358.1, "CCSD(T)": 359.4, "ZBL": 383.4, "Kr–C": 428.8, "Molière": 517.7}, {"distance_Å": 0.7, "r²SCAN": 225.6, "LDA": 221.0, "PBE0": 225.8, "ωB97M-V": 226.5, "Hartree–Fock": 233.3, "MP2": 225.6, "CCSD(T)": 227.2, "ZBL": 236.4, "Kr–C": 266.2, "Molière": 337.7}, {"distance_Å": 0.8, "r²SCAN": 147.4, "LDA": 143.3, "PBE0": 147.7, "ωB97M-V": 148.3, "Hartree–Fock": 154.2, "MP2": 148.7, "CCSD(T)": 149.2, "ZBL": 151.4, "Kr–C": 171.5, "Molière": 225.7}, {"distance_Å": 0.9, "r²SCAN": 95.6, "LDA": 92.04, "PBE0": 95.97, "ωB97M-V": 96.5, "Hartree–Fock": 101.9, "MP2": 95.65, "CCSD(T)": 97.0, "ZBL": 99.86, "Kr–C": 113.9, "Molière": 153.6}, {"distance_Å": 1.0, "r²SCAN": 61.42, "LDA": 58.69, "PBE0": 61.87, "ωB97M-V": 62.25, "Hartree–Fock": 66.53, "MP2": 61.74, "CCSD(T)": 62.75, "ZBL": 67.46, "Kr–C": 77.4, "Molière": 105.9}, {"distance_Å": 1.1, "r²SCAN": 39.62, "LDA": 37.23, "PBE0": 39.99, "ωB97M-V": 40.4, "Hartree–Fock": 44.28, "MP2": 39.92, "CCSD(T)": 40.81, "ZBL": 46.47, "Kr–C": 53.6, "Molière": 73.75}, {"distance_Å": 1.2, "r²SCAN": 26.06, "LDA": 24.16, "PBE0": 26.61, "ωB97M-V": 26.96, "Hartree–Fock": 30.55, "MP2": 26.79, "CCSD(T)": 27.42, "ZBL": 32.56, "Kr–C": 37.67, "Molière": 51.81}, {"distance_Å": 1.3, "r²SCAN": 17.56, "LDA": 15.94, "PBE0": 18.24, "ωB97M-V": 18.63, "Hartree–Fock": 21.68, "MP2": 18.89, "CCSD(T)": 19.28, "ZBL": 23.16, "Kr–C": 26.79, "Molière": 36.65}, {"distance_Å": 1.4, "r²SCAN": 12.13, "LDA": 10.78, "PBE0": 12.85, "ωB97M-V": 13.26, "Hartree–Fock": 16.04, "MP2": 13.61, "CCSD(T)": 13.78, "ZBL": 16.7, "Kr–C": 19.24, "Molière": 26.09}, {"distance_Å": 1.5, "r²SCAN": 8.63, "LDA": 7.46, "PBE0": 9.35, "ωB97M-V": 9.787, "Hartree–Fock": 12.24, "MP2": 10.21, "CCSD(T)": 10.23, "ZBL": 12.19, "Kr–C": 13.93, "Molière": 18.66}, {"distance_Å": 1.6, "r²SCAN": 6.303, "LDA": 5.266, "PBE0": 7.018, "ωB97M-V": 7.497, "Hartree–Fock": 9.498, "MP2": 8.029, "CCSD(T)": 7.876, "ZBL": 9.005, "Kr–C": 10.15, "Molière": 13.41}, {"distance_Å": 1.8, "r²SCAN": 3.517, "LDA": 2.757, "PBE0": 3.993, "ωB97M-V": 4.498, "Hartree–Fock": 5.916, "MP2": 4.834, "CCSD(T)": 4.832, "ZBL": 5.069, "Kr–C": 5.473, "Molière": 7.003}, {"distance_Å": 2.0, "r²SCAN": 1.764, "LDA": 1.272, "PBE0": 2.24, "ωB97M-V": 2.816, "Hartree–Fock": 3.62, "MP2": 2.881, "CCSD(T)": 3.091, "ZBL": 2.962, "Kr–C": 2.997, "Molière": 3.703}, {"distance_Å": 2.2, "r²SCAN": 0.833, "LDA": 0.439, "PBE0": 1.307, "ωB97M-V": 1.845, "Hartree–Fock": 2.24, "MP2": 2.207, "CCSD(T)": 1.94, "ZBL": 1.786, "Kr–C": 1.661, "Molière": 1.978}, {"distance_Å": 2.4, "r²SCAN": 0.396, "LDA": 0.068, "PBE0": 0.858, "ωB97M-V": 1.069, "Hartree–Fock": 1.458, "MP2": 1.434, "CCSD(T)": 1.077, "ZBL": 1.106, "Kr–C": 0.929, "Molière": 1.065}, {"distance_Å": 2.6, "r²SCAN": 0.21, "LDA": -0.212, "PBE0": 0.378, "ωB97M-V": 0.579, "Hartree–Fock": 0.855, "MP2": 0.544, "CCSD(T)": 0.534, "ZBL": 0.7, "Kr–C": 0.524, "Molière": 0.578}, {"distance_Å": 2.8, "r²SCAN": -0.013, "LDA": -0.34, "PBE0": 0.1, "ωB97M-V": 0.29, "Hartree–Fock": 0.496, "MP2": 0.253, "CCSD(T)": 0.248, "ZBL": 0.45, "Kr–C": 0.297, "Molière": 0.315}, {"distance_Å": 3.0, "r²SCAN": -0.132, "LDA": -0.379, "PBE0": -0.046, "ωB97M-V": 0.125, "Hartree–Fock": 0.303, "MP2": 0.097, "CCSD(T)": 0.096, "ZBL": 0.294, "Kr–C": 0.169, "Molière": 0.173}], "closest_approach": {"about": "The turning point of a head-on collision with that energy in the centre-of-mass frame, by interpolating each method's energies.", "values": [{"energy_eV": 1, "distance_Å": {"r²SCAN": 2.151, "LDA": 2.052, "PBE0": 2.334, "ωB97M-V": 2.423, "Hartree–Fock": 2.543, "MP2": 2.483, "CCSD(T)": 2.423, "ZBL": 2.443, "Kr–C": 2.375, "Molière": 2.42}, "formulas'_errors_in_%_of_r²SCAN's_distance": {"ZBL": 13.6, "Kr–C": 10.4, "Molière": 12.5}, "of_the_methods_but_Hartree–Fock": {"spread_in_%_of_r²SCAN's_distance": 20.0, "against_ZBL": "they disagree on the sign"}}, {"energy_eV": 3, "distance_Å": {"r²SCAN": 1.849, "LDA": 1.775, "PBE0": 1.898, "ωB97M-V": 1.972, "Hartree–Fock": 2.077, "MP2": 1.979, "CCSD(T)": 2.013, "ZBL": 1.995, "Kr–C": 2.0, "Molière": 2.067}, "formulas'_errors_in_%_of_r²SCAN's_distance": {"ZBL": 7.9, "Kr–C": 8.2, "Molière": 11.8}, "of_the_methods_but_Hartree–Fock": {"spread_in_%_of_r²SCAN's_distance": 12.9, "against_ZBL": "they disagree on the sign"}}, {"energy_eV": 10, "distance_Å": {"r²SCAN": 1.456, "LDA": 1.42, "PBE0": 1.478, "ωB97M-V": 1.492, "Hartree–Fock": 1.579, "MP2": 1.508, "CCSD(T)": 1.508, "ZBL": 1.565, "Kr–C": 1.605, "Molière": 1.69}, "formulas'_errors_in_%_of_r²SCAN's_distance": {"ZBL": 7.5, "Kr–C": 10.2, "Molière": 16.1}, "of_the_methods_but_Hartree–Fock": {"spread_in_%_of_r²SCAN's_distance": 6.1, "against_ZBL": "all stop the atoms closer together"}}, {"energy_eV": 30, "distance_Å": {"r²SCAN": 1.166, "LDA": 1.149, "PBE0": 1.17, "ωB97M-V": 1.173, "Hartree–Fock": 1.205, "MP2": 1.17, "CCSD(T)": 1.176, "ZBL": 1.224, "Kr–C": 1.266, "Molière": 1.359}, "formulas'_errors_in_%_of_r²SCAN's_distance": {"ZBL": 5.0, "Kr–C": 8.6, "Molière": 16.6}, "of_the_methods_but_Hartree–Fock": {"spread_in_%_of_r²SCAN's_distance": 2.3, "against_ZBL": "all stop the atoms closer together"}}, {"energy_eV": 100, "distance_Å": {"r²SCAN": 0.89, "LDA": 0.881, "PBE0": 0.891, "ωB97M-V": 0.892, "Hartree–Fock": 0.904, "MP2": 0.89, "CCSD(T)": 0.893, "ZBL": 0.9, "Kr–C": 0.933, "Molière": 1.016}, "formulas'_errors_in_%_of_r²SCAN's_distance": {"ZBL": 1.1, "Kr–C": 4.9, "Molière": 14.2}, "of_the_methods_but_Hartree–Fock": {"spread_in_%_of_r²SCAN's_distance": 1.3, "against_ZBL": "all stop the atoms closer together"}}, {"energy_eV": 300, "distance_Å": {"r²SCAN": 0.637, "LDA": 0.633, "PBE0": 0.637, "ωB97M-V": 0.637, "Hartree–Fock": 0.642, "MP2": 0.637, "CCSD(T)": 0.638, "ZBL": 0.65, "Kr–C": 0.674, "Molière": 0.729}, "formulas'_errors_in_%_of_r²SCAN's_distance": {"ZBL": 2.0, "Kr–C": 5.9, "Molière": 14.5}, "of_the_methods_but_Hartree–Fock": {"spread_in_%_of_r²SCAN's_distance": 0.7, "against_ZBL": "all stop the atoms closer together"}}, {"energy_eV": 1000, "distance_Å": {"r²SCAN": 0.4244, "LDA": 0.4234, "PBE0": 0.4243, "ωB97M-V": 0.4245, "Hartree–Fock": 0.425, "MP2": 0.4243, "CCSD(T)": 0.4244, "ZBL": 0.4288, "Kr–C": 0.444, "Molière": 0.4611}, "formulas'_errors_in_%_of_r²SCAN's_distance": {"ZBL": 1.0, "Kr–C": 4.6, "Molière": 8.7}, "of_the_methods_but_Hartree–Fock": {"spread_in_%_of_r²SCAN's_distance": 0.2, "against_ZBL": "all stop the atoms closer together"}}, {"energy_eV": 3000, "distance_Å": {"r²SCAN": 0.277, "LDA": 0.2766, "PBE0": 0.277, "ωB97M-V": 0.2771, "Hartree–Fock": 0.2773, "MP2": 0.277, "CCSD(T)": 0.2771, "ZBL": 0.2745, "Kr–C": 0.2811, "Molière": 0.2798}, "formulas'_errors_in_%_of_r²SCAN's_distance": {"ZBL": -0.9, "Kr–C": 1.5, "Molière": 1.0}, "of_the_methods_but_Hartree–Fock": {"spread_in_%_of_r²SCAN's_distance": 0.2, "against_ZBL": "all stop the atoms farther apart"}}]}, "momentum_transfer_cross_section": {"about": "The classical scattering integral of 1 − cos θ over the impact area, at that energy in the centre-of-mass frame, by our own quadrature. A calculated curve counts only where it's positive, so the pair's attraction is left out. The nuclear stopping is the energy that the moving atom loses to one at rest, integrated over the impact area, and so is that area times half its loss in a head-on collision. It's for the elements' mean masses, and leaves out electronic stopping.", "values": [{"energy_eV": 100, "area_Å²": {"r²SCAN": 2.95, "LDA": 2.89, "PBE0": 2.95, "ωB97M-V": 2.95, "Hartree–Fock": 3.05, "MP2": 2.94, "CCSD(T)": 2.96, "ZBL": 3.09, "Kr–C": 3.33, "Molière": 3.92}, "formulas'_errors_in_%_of_r²SCAN's_area": {"ZBL": 5.0, "Kr–C": 13.1, "Molière": 33.0}, "nuclear_stopping": {"Mg on Mn": {"energy_in_the_laboratory_eV": 144, "eV_Å²": {"r²SCAN": 181.0, "ZBL": 190.0}}, "Mn on Mg": {"energy_in_the_laboratory_eV": 326, "eV_Å²": {"r²SCAN": 409.0, "ZBL": 429.0}}}}, {"energy_eV": 300, "area_Å²": {"r²SCAN": 1.64, "LDA": 1.62, "PBE0": 1.64, "ωB97M-V": 1.64, "Hartree–Fock": 1.68, "MP2": 1.64, "CCSD(T)": 1.65, "ZBL": 1.68, "Kr–C": 1.81, "Molière": 2.14}, "formulas'_errors_in_%_of_r²SCAN's_area": {"ZBL": 2.2, "Kr–C": 10.1, "Molière": 30.4}, "nuclear_stopping": {"Mg on Mn": {"energy_in_the_laboratory_eV": 433, "eV_Å²": {"r²SCAN": 302.0, "ZBL": 309.0}}, "Mn on Mg": {"energy_in_the_laboratory_eV": 978, "eV_Å²": {"r²SCAN": 683.0, "ZBL": 698.0}}}}, {"energy_eV": 1000, "area_Å²": {"r²SCAN": 0.744, "LDA": 0.739, "PBE0": 0.743, "ωB97M-V": 0.744, "Hartree–Fock": 0.748, "MP2": 0.743, "CCSD(T)": 0.744, "ZBL": 0.77, "Kr–C": 0.829, "Molière": 0.934}, "formulas'_errors_in_%_of_r²SCAN's_area": {"ZBL": 3.6, "Kr–C": 11.4, "Molière": 25.5}, "nuclear_stopping": {"Mg on Mn": {"energy_in_the_laboratory_eV": 1442, "eV_Å²": {"r²SCAN": 456.0, "ZBL": 473.0}}, "Mn on Mg": {"energy_in_the_laboratory_eV": 3260, "eV_Å²": {"r²SCAN": 1030.0, "ZBL": 1070.0}}}}, {"energy_eV": 3000, "area_Å²": {"r²SCAN": 0.34, "LDA": 0.339, "PBE0": 0.34, "ωB97M-V": 0.34, "Hartree–Fock": 0.341, "MP2": 0.34, "CCSD(T)": 0.34, "ZBL": 0.337, "Kr–C": 0.358, "Molière": 0.371}, "formulas'_errors_in_%_of_r²SCAN's_area": {"ZBL": -0.8, "Kr–C": 5.4, "Molière": 9.2}, "nuclear_stopping": {"Mg on Mn": {"energy_in_the_laboratory_eV": 4327, "eV_Å²": {"r²SCAN": 626.0, "ZBL": 621.0}}, "Mn on Mg": {"energy_in_the_laboratory_eV": 9781, "eV_Å²": {"r²SCAN": 1410.0, "ZBL": 1400.0}}}}]}, "electronic_states": {"about": "In r²SCAN. The screening is the energy as a share of the bare nuclei's repulsion. The spin is the excess of electrons with one spin over those with the other, or 2S. Where S² is well over S(S + 1), the determinant mixes several spin states, and its spin needn't be the true ground state's. Other methods' spins are given where their lowest configuration's differs. A dipole is positive if the second atom's end is. The next configuration's energy is over the lowest's, and is given only where one that was run lies within 1 eV. It has to differ in its numbers of σ, π, δ or φ electrons, or of doubly filled orbitals.", "values": [{"distance_Å": 0.15, "screening": 0.358, "electrons": "17 σ, 16 π, 4 δ", "spin": 1, "S²": 0.8, "highest_filled_level_eV": -6.63, "dipole_D": 0.61, "next_configuration_eV": 0.19, "starts_tried": 5}, {"distance_Å": 0.2, "screening": 0.272, "electrons": "17 σ, 16 π, 4 δ", "spin": 1, "S²": 0.78, "highest_filled_level_eV": -6.43, "dipole_D": 1.57, "next_configuration_eV": 0.98, "starts_tried": 6}, {"distance_Å": 0.25, "screening": 0.215, "electrons": "17 σ, 16 π, 4 δ", "spin": 1, "S²": 0.76, "highest_filled_level_eV": -6.63, "dipole_D": 1.95, "starts_tried": 7}, {"distance_Å": 0.3, "screening": 0.175, "electrons": "17 σ, 16 π, 4 δ", "spin": 1, "S²": 0.75, "highest_filled_level_eV": -5.83, "dipole_D": 3.27, "spin_in_other_methods": {"Hartree–Fock": 3}, "next_configuration_eV": 0.89, "starts_tried": 11}, {"distance_Å": 0.35, "screening": 0.139, "electrons": "18 σ, 15 π, 4 δ", "spin": 1, "S²": 0.77, "highest_filled_level_eV": -4.35, "dipole_D": 4.49, "spin_in_other_methods": {"Hartree–Fock": 3}, "next_configuration_eV": 0.64, "starts_tried": 10}, {"distance_Å": 0.4, "screening": 0.11, "electrons": "18 σ, 15 π, 4 δ", "spin": 1, "S²": 0.77, "highest_filled_level_eV": -4.82, "dipole_D": 4.06, "starts_tried": 10}, {"distance_Å": 0.45, "screening": 0.0878, "electrons": "18 σ, 15 π, 4 δ", "spin": 1, "S²": 0.77, "highest_filled_level_eV": -5.28, "dipole_D": 3.42, "starts_tried": 9}, {"distance_Å": 0.5, "screening": 0.0714, "electrons": "18 σ, 15 π, 4 δ", "spin": 1, "S²": 0.77, "highest_filled_level_eV": -5.64, "dipole_D": 2.72, "starts_tried": 9}, {"distance_Å": 0.6, "screening": 0.0497, "electrons": "18 σ, 15 π, 4 δ", "spin": 1, "S²": 0.76, "highest_filled_level_eV": -5.81, "dipole_D": 1.56, "next_configuration_eV": 0.98, "starts_tried": 10}, {"distance_Å": 0.7, "screening": 0.0366, "electrons": "18 σ, 15 π, 4 δ", "spin": 1, "S²": 0.77, "highest_filled_level_eV": -5.06, "dipole_D": 0.54, "starts_tried": 12}, {"distance_Å": 0.8, "screening": 0.0273, "electrons": "18 σ, 15 π, 4 δ", "spin": 1, "S²": 0.91, "highest_filled_level_eV": -3.83, "dipole_D": -0.55, "next_configuration_eV": 0.79, "starts_tried": 16}, {"distance_Å": 0.9, "screening": 0.0199, "electrons": "18 σ, 15 π, 4 δ", "spin": 1, "S²": 1.0, "highest_filled_level_eV": -2.96, "dipole_D": -1.26, "spin_in_other_methods": {"Hartree–Fock": 3}, "next_configuration_eV": 0.19, "starts_tried": 19}, {"distance_Å": 1.0, "screening": 0.0142, "electrons": "19 σ, 15 π, 3 δ", "spin": 1, "S²": 1.5, "highest_filled_level_eV": -2.98, "dipole_D": 1.96, "spin_in_other_methods": {"PBE0": 3, "Hartree–Fock": 3}, "next_configuration_eV": 0.02, "starts_tried": 20}, {"distance_Å": 1.1, "screening": 0.0101, "electrons": "18 σ, 16 π, 3 δ", "spin": 1, "S²": 0.78, "highest_filled_level_eV": -2.34, "dipole_D": -0.4, "spin_in_other_methods": {"PBE0": 3, "ωB97M-V": 3, "Hartree–Fock": 3, "CCSD(T)": 3}, "next_configuration_eV": 0.04, "starts_tried": 23}, {"distance_Å": 1.2, "screening": 0.00724, "electrons": "19 σ, 16 π, 2 δ", "spin": 3, "S²": 3.8, "highest_filled_level_eV": -3.17, "dipole_D": 3.02, "spin_in_other_methods": {"Hartree–Fock": 5, "MP2": 1}, "next_configuration_eV": 0.43, "starts_tried": 16}, {"distance_Å": 1.3, "screening": 0.00528, "electrons": "19 σ, 16 π, 2 δ", "spin": 3, "S²": 3.94, "highest_filled_level_eV": -3.63, "dipole_D": 0.26, "spin_in_other_methods": {"Hartree–Fock": 5, "MP2": 1}, "next_configuration_eV": 0.92, "starts_tried": 17}, {"distance_Å": 1.4, "screening": 0.00393, "electrons": "19 σ, 16 π, 2 δ", "spin": 3, "S²": 4.07, "highest_filled_level_eV": -3.57, "dipole_D": 0.06, "spin_in_other_methods": {"Hartree–Fock": 5, "MP2": 5}, "next_configuration_eV": 0.82, "starts_tried": 16}, {"distance_Å": 1.5, "screening": 0.003, "electrons": "19 σ, 16 π, 2 δ", "spin": 3, "S²": 4.17, "highest_filled_level_eV": -3.48, "dipole_D": 0.24, "spin_in_other_methods": {"Hartree–Fock": 5}, "next_configuration_eV": 0.64, "starts_tried": 17}, {"distance_Å": 1.6, "screening": 0.00233, "electrons": "19 σ, 16 π, 2 δ", "spin": 3, "S²": 4.29, "highest_filled_level_eV": -3.36, "dipole_D": 0.36, "spin_in_other_methods": {"Hartree–Fock": 5, "MP2": 5}, "next_configuration_eV": 0.41, "starts_tried": 17}, {"distance_Å": 1.8, "screening": 0.00147, "electrons": "20 σ, 15 π, 2 δ", "spin": 5, "S²": 8.9, "highest_filled_level_eV": -3.77, "dipole_D": 0.41, "spin_in_other_methods": {"LDA": 3, "Hartree–Fock": 7}, "next_configuration_eV": 0.08, "starts_tried": 19}, {"distance_Å": 2.0, "screening": 0.000817, "electrons": "20 σ, 15 π, 2 δ", "spin": 5, "S²": 8.98, "highest_filled_level_eV": -3.71, "dipole_D": 0.44, "spin_in_other_methods": {"Hartree–Fock": 7}, "next_configuration_eV": 0.54, "starts_tried": 16}, {"distance_Å": 2.2, "screening": 0.000424, "electrons": "20 σ, 15 π, 2 δ", "spin": 5, "S²": 9.08, "highest_filled_level_eV": -3.31, "dipole_D": 0.44, "spin_in_other_methods": {"Hartree–Fock": 7, "MP2": 7}, "next_configuration_eV": 0.42, "starts_tried": 17}, {"distance_Å": 2.4, "screening": 0.00022, "electrons": "20 σ, 15 π, 2 δ", "spin": 5, "S²": 9.15, "highest_filled_level_eV": -3.03, "dipole_D": 0.42, "spin_in_other_methods": {"Hartree–Fock": 7}, "next_configuration_eV": 0.2, "starts_tried": 22}, {"distance_Å": 2.6, "screening": 0.000126, "electrons": "21 σ, 14 π, 2 δ", "spin": 5, "S²": 8.8, "highest_filled_level_eV": -3.51, "dipole_D": -0.88, "next_configuration_eV": 0.04, "starts_tried": 20}, {"distance_Å": 2.8, "screening": -8.49e-06, "electrons": "21 σ, 14 π, 2 δ", "spin": 5, "S²": 8.78, "highest_filled_level_eV": -3.67, "dipole_D": -0.62, "next_configuration_eV": 0.3, "starts_tried": 20}, {"distance_Å": 3.0, "screening": -9.14e-05, "electrons": "21 σ, 14 π, 2 δ", "spin": 5, "S²": 8.8, "highest_filled_level_eV": -3.8, "dipole_D": -0.35, "next_configuration_eV": 0.53, "starts_tried": 20}]}, "convergence_with_the_basis": [{"distance_Å": 0.3, "r²SCAN_eV": {"double_zeta": 2555.6, "triple_zeta": 2521.5, "quadruple_zeta": 2519.5}, "triple_over_quadruple_in_%": 0.1}, {"distance_Å": 0.6, "r²SCAN_eV": {"double_zeta": 363.4, "triple_zeta": 358.0, "quadruple_zeta": 357.6}, "triple_over_quadruple_in_%": 0.1}, {"distance_Å": 1.2, "r²SCAN_eV": {"double_zeta": 26.21, "triple_zeta": 26.06, "quadruple_zeta": 26.04}, "triple_over_quadruple_in_%": 0.1}, {"distance_Å": 1.8, "r²SCAN_eV": {"double_zeta": 3.56, "triple_zeta": 3.517, "quadruple_zeta": 3.504}, "triple_over_quadruple_in_%": 0.3}], "against_VASP": {"about": "How close VASP's PAW files can come. These are other runs than those above: r²SCAN without spin and with Fermi smearing of 0.3 eV, for the pair and its atoms, so that both codes treat spin and occupations alike. The values are free energies. VASP had its PBE-made files, a cubic box of 11 Å and the stated cutoff. Its error is against PySCF with all electrons, and includes those of its frozen cores, its overlapping spheres, its cutoff and its box, and that of PySCF's basis. The box's reached 3.5% in tests with Cs, at 3 eV. VASP's error is given as a percentage only where the all-electron repulsion is over 3 eV. A null is a run that didn't converge or finish, as VASP's may not where its spheres overlap far.", "values": [{"distance_Å": 0.7, "all_electrons_eV": 220.8, "VASP_eV": {"Mg and Mn at 400 eV": 50.49, "Mg_pv and Mn_pv at 500 eV": 285.2, "Mg_sv_GW and Mn_sv_GW at 900 eV": 311.4}, "error_in_%": {"Mg and Mn at 400 eV": -77.1, "Mg_pv and Mn_pv at 500 eV": 29.2, "Mg_sv_GW and Mn_sv_GW at 900 eV": 41.0}}, {"distance_Å": 0.8, "all_electrons_eV": 142.8, "VASP_eV": {"Mg and Mn at 400 eV": 33.64, "Mg_pv and Mn_pv at 500 eV": 165.3, "Mg_sv_GW and Mn_sv_GW at 900 eV": 174.0}, "error_in_%": {"Mg and Mn at 400 eV": -76.4, "Mg_pv and Mn_pv at 500 eV": 15.8, "Mg_sv_GW and Mn_sv_GW at 900 eV": 21.9}}, {"distance_Å": 0.9, "all_electrons_eV": 90.98, "VASP_eV": {"Mg and Mn at 400 eV": 23.47, "Mg_pv and Mn_pv at 500 eV": 93.82, "Mg_sv_GW and Mn_sv_GW at 900 eV": 100.0}, "error_in_%": {"Mg and Mn at 400 eV": -74.2, "Mg_pv and Mn_pv at 500 eV": 3.1, "Mg_sv_GW and Mn_sv_GW at 900 eV": 9.9}}, {"distance_Å": 1.0, "all_electrons_eV": 56.65, "VASP_eV": {"Mg and Mn at 400 eV": 17.3, "Mg_pv and Mn_pv at 500 eV": 53.89, "Mg_sv_GW and Mn_sv_GW at 900 eV": 59.24}, "error_in_%": {"Mg and Mn at 400 eV": -69.5, "Mg_pv and Mn_pv at 500 eV": -4.9, "Mg_sv_GW and Mn_sv_GW at 900 eV": 4.6}}, {"distance_Å": 1.1, "all_electrons_eV": 34.95, "VASP_eV": {"Mg and Mn at 400 eV": 13.42, "Mg_pv and Mn_pv at 500 eV": 32.34, "Mg_sv_GW and Mn_sv_GW at 900 eV": 35.77}, "error_in_%": {"Mg and Mn at 400 eV": -61.6, "Mg_pv and Mn_pv at 500 eV": -7.5, "Mg_sv_GW and Mn_sv_GW at 900 eV": 2.3}}, {"distance_Å": 1.2, "all_electrons_eV": 21.82, "VASP_eV": {"Mg and Mn at 400 eV": 10.66, "Mg_pv and Mn_pv at 500 eV": 20.66, "Mg_sv_GW and Mn_sv_GW at 900 eV": 22.12}, "error_in_%": {"Mg and Mn at 400 eV": -51.2, "Mg_pv and Mn_pv at 500 eV": -5.3, "Mg_sv_GW and Mn_sv_GW at 900 eV": 1.3}}, {"distance_Å": 1.3, "all_electrons_eV": 13.94, "VASP_eV": {"Mg and Mn at 400 eV": 8.39, "Mg_pv and Mn_pv at 500 eV": 13.93, "Mg_sv_GW and Mn_sv_GW at 900 eV": 14.09}, "error_in_%": {"Mg and Mn at 400 eV": -39.8, "Mg_pv and Mn_pv at 500 eV": -0.1, "Mg_sv_GW and Mn_sv_GW at 900 eV": 1.0}}, {"distance_Å": 1.4, "all_electrons_eV": 9.09, "VASP_eV": {"Mg and Mn at 400 eV": 6.4, "Mg_pv and Mn_pv at 500 eV": 9.557, "Mg_sv_GW and Mn_sv_GW at 900 eV": 9.181}, "error_in_%": {"Mg and Mn at 400 eV": -29.6, "Mg_pv and Mn_pv at 500 eV": 5.1, "Mg_sv_GW and Mn_sv_GW at 900 eV": 1.0}}, {"distance_Å": 1.5, "all_electrons_eV": 5.942, "VASP_eV": {"Mg and Mn at 400 eV": 4.668, "Mg_pv and Mn_pv at 500 eV": 6.418, "Mg_sv_GW and Mn_sv_GW at 900 eV": 5.999}, "error_in_%": {"Mg and Mn at 400 eV": -21.4, "Mg_pv and Mn_pv at 500 eV": 8.0, "Mg_sv_GW and Mn_sv_GW at 900 eV": 1.0}}, {"distance_Å": 1.6, "all_electrons_eV": 3.795, "VASP_eV": {"Mg and Mn at 400 eV": 3.2, "Mg_pv and Mn_pv at 500 eV": 4.102, "Mg_sv_GW and Mn_sv_GW at 900 eV": 3.827}, "error_in_%": {"Mg and Mn at 400 eV": -15.7, "Mg_pv and Mn_pv at 500 eV": 8.1, "Mg_sv_GW and Mn_sv_GW at 900 eV": 0.8}}, {"distance_Å": 1.8, "all_electrons_eV": 1.203, "VASP_eV": {"Mg and Mn at 400 eV": 1.077, "Mg_pv and Mn_pv at 500 eV": 1.296, "Mg_sv_GW and Mn_sv_GW at 900 eV": 1.215}}, {"distance_Å": 2.0, "all_electrons_eV": -0.109, "VASP_eV": {"Mg and Mn at 400 eV": -0.134, "Mg_pv and Mn_pv at 500 eV": -0.07, "Mg_sv_GW and Mn_sv_GW at 900 eV": -0.101}}]}, "notes_on_the_results": {"doubts": ["At 0.8, 1.2, 1.3, 1.4, 1.5, 1.6, 1.8, 2, 2.2, 2.4 Å a coupled-cluster amplitude is over 0.25, so one determinant describes the pair poorly, and MP2 and CCSD(T) are less sure there."]}, "run_times": ["a free atom's levels in PySCF, in r²SCAN and then Hartree–Fock, to choose its frozen core, 2 runs (1 atoms): 2 to 7 s each on 16 vCPUs (AMD EPYC).", "all-electron runs of a free atom in PySCF: a search of its configurations in r²SCAN, and then LDA, PBE0, ωB97M-V, Hartree–Fock, MP2 and CCSD(T), 2 runs (1 atoms): 51 to 53 s each on 16 vCPUs (AMD EPYC).", "all-electron runs of the pair at each distance in PySCF: a search of its configurations in r²SCAN, and then LDA, PBE0, ωB97M-V, Hartree–Fock, MP2 and CCSD(T) (2 atoms): 8,647 s on 16 vCPUs (AMD EPYC).", "a search of the pair's configurations, in all-electron Hartree–Fock in PySCF (2 atoms): 980 s on 16 vCPUs (Intel Xeon).", "all-electron runs of a free atom in PySCF, from each high-spin filling of its s and d orbitals: r²SCAN, LDA, PBE0, ωB97M-V, Hartree–Fock, MP2 and CCSD(T) (1 atoms): 76 s on 16 vCPUs (AMD EPYC).", "all-electron r²SCAN single points without spin in PySCF, of the pair and its atoms (2 atoms): 98 s on 16 vCPUs (AMD EPYC)."]}